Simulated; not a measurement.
{"formula": "Sr2SnSe5", "space_group": "P2_12_12", "property": "a calculation that gave no result", "of": "relaxed structure and ground state", "method": {"name": "OFR2", "program": "VASP 6.6.1", "in_general": "The crystal is relaxed with density functional theory in VASP, a plane-wave PAW code, using OFR2, a meta-GGA functional that takes the density's Laplacian in place of the orbitals' kinetic energy, with spin. DFT starts from a learned potential's guess (PET-MAD or PET-OMat) where that lies near the starting structure, and from the starting structure too where the guess goes far. A few collinear magnetic orders are tried wherever a moment survives, and the relaxation keeps the starting symmetry unless such an order lowers it. All this is at 0 K, for perfectly ordered crystals, without zero-point energy, spin–orbit coupling, a Hubbard U or long-range dispersion forces. VASP gives the energies, forces and stresses, and our own optimiser moves the atoms and the cell, with the stress corrected for the finite cutoff. In our tests 14 of 17 magnets with up to four atoms gave a result, for 4 to 38 core-hours each, and most larger ones hadn't after three hours on 16 CPUs. Its stress missed its energy's slope by enough to move the volumes of elemental H, Mn and Fe by 4 to 5%, and its forces on Zr were noisy by up to 0.08 eV/Å. Two elements that it doesn't take here converged in it to energies that seem too low by over 0.1 eV per atom, and a compound could do the same."}, "notes": ["Its times may leave out other runs that it had begun."], "structure": {"relaxed_in": null, "starting_structure": "a measured one from the Crystallography Open Database", "before_relaxation": {"space_group": "P2_12_12", "cell": {"a": 12.057, "b": 16.583, "c": 8.639}, "sites": [["Sr", "4c", 0.1148, 0.1787, 0.2545], ["Sr", "4c", 0.1172, 0.1793, 0.7584], ["Sr", "4c", 0.2457, 0.4294, 0.2415], ["Sr", "4c", 0.247, 0.4291, 0.7404], ["Sn", "4c", 0.053, 0.6034, 0.5], ["Sn", "4c", 0.0927, 0.674, 0.9855], ["Se", "2a", 0, 0, 0.3489], ["Se", "2a", 0, 0, 0.8433], ["Se", "2b", 0, 0.5, 0.273], ["Se", "2b", 0, 0.5, 0.7204], ["Se", "4c", 0.0579, 0.8914, 0.5117], ["Se", "4c", 0.061, 0.8933, 0.0115], ["Se", "4c", 0.1179, 0.3254, 0.9945], ["Se", "4c", 0.1279, 0.3186, 0.495], ["Se", "4c", 0.1309, 0.7389, 0.723], ["Se", "4c", 0.1333, 0.7482, 0.2344], ["Se", "4c", 0.2424, 0.0731, 0.5132], ["Se", "4c", 0.2454, 0.5698, 0.9876]]}}, "notes_on_the_results": {"notes": ["It was stopped before it finished."]}, "run_times": {"this_calculation": ["The learned potential PET-MAD, first guess at the structure, which DFT may not use (64 atoms): 13 s on 4 vCPUs (AMD EPYC).", "VASP, OFR2 single point, unfinished (64 atoms, 4 k-points, spin-polarised, light settings): 6.0 h on 16 vCPUs (AMD EPYC).", "Together these used 96 vCPU-hours."]}}